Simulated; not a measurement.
{"formula": "GaTa(PO4)2(SO4)", "space_group": "Cc", "property": "Raman spectrum", "method": {"name": "harmonic modes at Γ, from force constants, Born charges and Raman tensors by perturbation theory in r²SCAN, with Placzek's formula for a powder's areas at 532 nm and 300 K, off resonance", "program": "The DFT code, with our own scripts for the modes, their symmetries and their areas", "known_error": "In our tests on 40 insulators, half of 110 measured Raman lines were met within 1.4%, and nine in ten within 7%; none of those crystals had an imaginary mode at Γ."}, "notes": ["Strongest means of largest area. Widths aren't calculated, and a narrow line may stand taller.", "A mode whose frequency is imaginary or zero has no Raman strength.", "Only a few kinds of bond are examined in naming a mode's motion, so it may also stretch others.", "Polar modes are given at their transverse frequencies, with only the Raman area that is scattered within about 15 cm⁻¹ of those. Their longitudinal and oblique waves scatter at other frequencies, and are left out of the lines, the total and the shares.", "A negative frequency is an imaginary one.", "Stability away from Γ wasn't calculated.", "The values leave out spin–orbit coupling.", "The remaining notes are on the crystal's structure and ground state.", "In a wide-gap oxide of Ti, V, Nb, Ta, Mo or W, the gap in r²SCAN is typically 0 to 15% below the measured edge of absorption, by our tests."], "caution": "Some of these results are doubtful; see the notes after them.", "structure": {"cell": {"a": 14.775, "b": 8.542, "c": 8.824, "beta": 124.33}, "sites": [["Ga", "4a", -0.0072, 0.2483, -0.0009], ["Ta", "4a", 0.215, 0.2583, 0.6424], ["P", "4a", 0.0943, 0.4707, 0.8118], ["P", "4a", 0.4628, 0.408, 0.8044], ["S", "4a", 0.2521, 0.1069, 0.3246], ["O", "4a", 0.0398, 0.3662, 0.8717], ["O", "4a", 0.0169, 0.4281, 0.1505], ["O", "4a", 0.0699, 0.1697, 0.4669], ["O", "4a", 0.1487, 0.1712, 0.1773], ["O", "4a", 0.1832, 0.4263, 0.4755], ["O", "4a", 0.1653, 0.369, 0.7677], ["O", "4a", 0.2683, 0.1278, 0.5055], ["O", "4a", 0.2526, 0.0671, 0.8027], ["O", "4a", 0.3408, 0.1749, 0.3207], ["O", "4a", 0.3662, 0.3262, 0.8005], ["O", "4a", 0.4633, 0.4199, 0.3367], ["O", "4a", 0.448, 0.3764, 0.6239]], "relaxed_in": "r²SCAN", "starting_structure": "a calculated one from the Materials Project"}, "values": {"lines_allowed_by_symmetry": 99, "strongest_line_cm-1": null, "strongest_line_percent_of_area": null, "strongest_line_efficiency_1e-9_per_cm_per_sr": null, "total_efficiency_1e-9_per_cm_per_sr": null, "lines": [{"frequency_cm-1": -34, "symmetry": "A″", "area_percent_of_strongest": null, "kinetic_energy_and_motion": "O 97%"}, {"frequency_cm-1": 61, "symmetry": "A″", "area_percent_of_strongest": null, "kinetic_energy_and_motion": "O 91%; turns PO₄ groups"}, {"frequency_cm-1": 67, "symmetry": "A′", "area_percent_of_strongest": null, "kinetic_energy_and_motion": "O 80%"}, {"frequency_cm-1": 103, "symmetry": "A′", "area_percent_of_strongest": null, "kinetic_energy_and_motion": "O 83%; turns SO₄ groups"}, {"frequency_cm-1": 105, "symmetry": "A″", "area_percent_of_strongest": null, "kinetic_energy_and_motion": "O 85%"}, {"frequency_cm-1": 114, "symmetry": "A′", "area_percent_of_strongest": null, "kinetic_energy_and_motion": "O 55%, Ga 20%, Ta 19%"}, {"frequency_cm-1": 123, "symmetry": "A′", "area_percent_of_strongest": null, "kinetic_energy_and_motion": "O 76%"}, {"frequency_cm-1": 126, "symmetry": "A″", "area_percent_of_strongest": null, "kinetic_energy_and_motion": "O 56%, Ta 23%, Ga 16%"}, {"frequency_cm-1": 132, "symmetry": "A′", "area_percent_of_strongest": null, "kinetic_energy_and_motion": "O 39%, Ga 23%, Ta 21%"}, {"frequency_cm-1": 137, "symmetry": "A′", "area_percent_of_strongest": null, "kinetic_energy_and_motion": "O 83%"}, {"frequency_cm-1": 138, "symmetry": "A″", "area_percent_of_strongest": null, "kinetic_energy_and_motion": "O 58%, P 20%; shifts PO₄ groups"}, {"frequency_cm-1": 141, "symmetry": "A″", "area_percent_of_strongest": null, "kinetic_energy_and_motion": "Ta 51%, O 26%"}, {"frequency_cm-1": 144, "symmetry": "A″", "area_percent_of_strongest": null, "kinetic_energy_and_motion": "Ta 52%, O 32%"}, {"frequency_cm-1": 148, "symmetry": "A′", "area_percent_of_strongest": null, "kinetic_energy_and_motion": "O 61%, Ta 16%"}, {"frequency_cm-1": 151, "symmetry": "A′", "area_percent_of_strongest": null, "kinetic_energy_and_motion": "O 47%, Ta 38%"}, {"frequency_cm-1": 154, "symmetry": "A″", "area_percent_of_strongest": null, "kinetic_energy_and_motion": "O 59%, Ga 30%"}, {"frequency_cm-1": 177, "symmetry": "A′", "area_percent_of_strongest": null, "kinetic_energy_and_motion": "O 70%, P 20%; shifts PO₄ groups"}, {"frequency_cm-1": 178, "symmetry": "A″", "area_percent_of_strongest": null, "kinetic_energy_and_motion": "O 63%, Ga 25%"}, {"frequency_cm-1": 183, "symmetry": "A′", "area_percent_of_strongest": null, "kinetic_energy_and_motion": "O 56%, Ga 26%"}, {"frequency_cm-1": 187, "symmetry": "A″", "area_percent_of_strongest": null, "kinetic_energy_and_motion": "O 64%, Ga 21%"}, {"frequency_cm-1": 192, "symmetry": "A′", "area_percent_of_strongest": null, "kinetic_energy_and_motion": "O 75%"}, {"frequency_cm-1": 205, "symmetry": "A″", "area_percent_of_strongest": null, "kinetic_energy_and_motion": "O 76%"}, {"frequency_cm-1": 206, "symmetry": "A″", "area_percent_of_strongest": null, "kinetic_energy_and_motion": "O 70%"}, {"frequency_cm-1": 212, "symmetry": "A′", "area_percent_of_strongest": null, "kinetic_energy_and_motion": "O 81%"}, {"frequency_cm-1": 229, "symmetry": "A′", "area_percent_of_strongest": null, "kinetic_energy_and_motion": "O 69%, Ga 15%"}, {"frequency_cm-1": 231, "symmetry": "A″", "area_percent_of_strongest": null, "kinetic_energy_and_motion": "O 70%, Ga 18%"}, {"frequency_cm-1": 232, "symmetry": "A″", "area_percent_of_strongest": null, "kinetic_energy_and_motion": "O 76%"}, {"frequency_cm-1": 240, "symmetry": "A′", "area_percent_of_strongest": null, "kinetic_energy_and_motion": "O 65%, Ta 16%, Ga 16%"}, {"frequency_cm-1": 240, "symmetry": "A″", "area_percent_of_strongest": null, "kinetic_energy_and_motion": "O 77%"}, {"frequency_cm-1": 246, "symmetry": "A″", "area_percent_of_strongest": null, "kinetic_energy_and_motion": "O 67%"}, {"frequency_cm-1": 250, "symmetry": "A′", "area_percent_of_strongest": null, "kinetic_energy_and_motion": "O 52%, Ga 41%"}, {"frequency_cm-1": 254, "symmetry": "A″", "area_percent_of_strongest": null, "kinetic_energy_and_motion": "O 58%, Ga 27%"}, {"frequency_cm-1": 255, "symmetry": "A′", "area_percent_of_strongest": null, "kinetic_energy_and_motion": "O 87%; turns PO₄ groups"}, {"frequency_cm-1": 264, "symmetry": "A′", "area_percent_of_strongest": null, "kinetic_energy_and_motion": "O 52%, Ga 21%, Ta 15%"}, {"frequency_cm-1": 269, "symmetry": "A″", "area_percent_of_strongest": null, "kinetic_energy_and_motion": "O 46%, Ga 28%, Ta 23%"}, {"frequency_cm-1": 273, "symmetry": "A′", "area_percent_of_strongest": null, "kinetic_energy_and_motion": "O 80%"}, {"frequency_cm-1": 294, "symmetry": "A″", "area_percent_of_strongest": null, "kinetic_energy_and_motion": "O 83%"}, {"frequency_cm-1": 303, "symmetry": "A″", "area_percent_of_strongest": null, "kinetic_energy_and_motion": "O 78%"}, {"frequency_cm-1": 304, "symmetry": "A′", "area_percent_of_strongest": null, "kinetic_energy_and_motion": "O 86%"}, {"frequency_cm-1": 322, "symmetry": "A′", "area_percent_of_strongest": null, "kinetic_energy_and_motion": "O 88%"}, {"frequency_cm-1": 326, "symmetry": "A′", "area_percent_of_strongest": null, "kinetic_energy_and_motion": "O 84%"}, {"frequency_cm-1": 333, "symmetry": "A″", "area_percent_of_strongest": null, "kinetic_energy_and_motion": "O 83%"}, {"frequency_cm-1": 361, "symmetry": "A′", "area_percent_of_strongest": null, "kinetic_energy_and_motion": "O 76%, Ga 19%"}, {"frequency_cm-1": 363, "symmetry": "A″", "area_percent_of_strongest": null, "kinetic_energy_and_motion": "O 90%; bends PO₄ groups"}, {"frequency_cm-1": 371, "symmetry": "A″", "area_percent_of_strongest": null, "kinetic_energy_and_motion": "O 76%"}, {"frequency_cm-1": 378, "symmetry": "A″", "area_percent_of_strongest": null, "kinetic_energy_and_motion": "O 89%"}, {"frequency_cm-1": 400, "symmetry": "A′", "area_percent_of_strongest": null, "kinetic_energy_and_motion": "O 97%; bends PO₄ groups"}, {"frequency_cm-1": 412, "symmetry": "A″", "area_percent_of_strongest": null, "kinetic_energy_and_motion": "O 95%; bends PO₄ groups"}, {"frequency_cm-1": 417, "symmetry": "A′", "area_percent_of_strongest": null, "kinetic_energy_and_motion": "O 97%; bends PO₄ groups"}, {"frequency_cm-1": 419, "symmetry": "A′", "area_percent_of_strongest": null, "kinetic_energy_and_motion": "O 94%; bends PO₄ groups"}, {"frequency_cm-1": 432, "symmetry": "A′", "area_percent_of_strongest": null, "kinetic_energy_and_motion": "O 95%; bends PO₄ groups"}, {"frequency_cm-1": 435, "symmetry": "A″", "area_percent_of_strongest": null, "kinetic_energy_and_motion": "O 92%; bends PO₄ groups"}, {"frequency_cm-1": 441, "symmetry": "A″", "area_percent_of_strongest": null, "kinetic_energy_and_motion": "O 95%"}, {"frequency_cm-1": 450, "symmetry": "A″", "area_percent_of_strongest": null, "kinetic_energy_and_motion": "O 95%"}, {"frequency_cm-1": 451, "symmetry": "A′", "area_percent_of_strongest": null, "kinetic_energy_and_motion": "O 95%"}, {"frequency_cm-1": 458, "symmetry": "A′", "area_percent_of_strongest": null, "kinetic_energy_and_motion": "O 97%; bends SO₄ groups"}, {"frequency_cm-1": 463, "symmetry": "A″", "area_percent_of_strongest": null, "kinetic_energy_and_motion": "O 97%; bends SO₄ groups"}, {"frequency_cm-1": 521, "symmetry": "A′", "area_percent_of_strongest": null, "kinetic_energy_and_motion": "O 66%, P 32%; bends PO₄ groups"}, {"frequency_cm-1": 544, "symmetry": "A″", "area_percent_of_strongest": null, "kinetic_energy_and_motion": "O 64%, P 33%; bends PO₄ groups"}, {"frequency_cm-1": 551, "symmetry": "A′", "area_percent_of_strongest": null, "kinetic_energy_and_motion": "O 54%, P 39%; bends PO₄ groups"}, {"frequency_cm-1": 558, "symmetry": "A″", "area_percent_of_strongest": null, "kinetic_energy_and_motion": "O 63%, P 30%; bends PO₄ groups"}, {"frequency_cm-1": 577, "symmetry": "A″", "area_percent_of_strongest": null, "kinetic_energy_and_motion": "O 48%, P 43%; bends PO₄ groups"}, {"frequency_cm-1": 579, "symmetry": "A′", "area_percent_of_strongest": null, "kinetic_energy_and_motion": "O 56%, P 22%, S 19%; bends SO₄ groups"}, {"frequency_cm-1": 584, "symmetry": "A″", "area_percent_of_strongest": null, "kinetic_energy_and_motion": "O 61%, P 19%, S 19%; bends SO₄ groups"}, {"frequency_cm-1": 584, "symmetry": "A′", "area_percent_of_strongest": null, "kinetic_energy_and_motion": "O 46%, P 41%"}, {"frequency_cm-1": 596, "symmetry": "A″", "area_percent_of_strongest": null, "kinetic_energy_and_motion": "P 53%, O 41%; bends PO₄ groups"}, {"frequency_cm-1": 603, "symmetry": "A′", "area_percent_of_strongest": null, "kinetic_energy_and_motion": "O 56%, P 32%; bends PO₄ groups"}, {"frequency_cm-1": 609, "symmetry": "A′", "area_percent_of_strongest": null, "kinetic_energy_and_motion": "O 61%, S 28%; bends SO₄ groups"}, {"frequency_cm-1": 610, "symmetry": "A″", "area_percent_of_strongest": null, "kinetic_energy_and_motion": "O 63%, S 30%; bends SO₄ groups"}, {"frequency_cm-1": 625, "symmetry": "A′", "area_percent_of_strongest": null, "kinetic_energy_and_motion": "O 58%, P 41%; bends PO₄ groups"}, {"frequency_cm-1": 631, "symmetry": "A″", "area_percent_of_strongest": null, "kinetic_energy_and_motion": "O 59%, P 37%; bends PO₄ groups"}, {"frequency_cm-1": 647, "symmetry": "A′", "area_percent_of_strongest": null, "kinetic_energy_and_motion": "O 61%, P 31%; bends PO₄ groups"}, {"frequency_cm-1": 658, "symmetry": "A″", "area_percent_of_strongest": null, "kinetic_energy_and_motion": "O 63%, P 31%; bends PO₄ groups"}, {"frequency_cm-1": 671, "symmetry": "A′", "area_percent_of_strongest": null, "kinetic_energy_and_motion": "O 70%, S 25%; bends SO₄ groups"}, {"frequency_cm-1": 678, "symmetry": "A″", "area_percent_of_strongest": null, "kinetic_energy_and_motion": "O 72%, S 25%; bends SO₄ groups"}, {"frequency_cm-1": 863, "symmetry": "A′", "area_percent_of_strongest": null, "kinetic_energy_and_motion": "O 68%, P 31%; stretches P–O antisymmetrically"}, {"frequency_cm-1": 891, "symmetry": "A′", "area_percent_of_strongest": null, "kinetic_energy_and_motion": "O 79%, P 20%; stretches P–O antisymmetrically"}, {"frequency_cm-1": 894, "symmetry": "A″", "area_percent_of_strongest": null, "kinetic_energy_and_motion": "O 78%, P 21%; stretches P–O antisymmetrically"}, {"frequency_cm-1": 950, "symmetry": "A″", "area_percent_of_strongest": null, "kinetic_energy_and_motion": "O 67%, S 20%"}, {"frequency_cm-1": 975, "symmetry": "A″", "area_percent_of_strongest": null, "kinetic_energy_and_motion": "O 78%, P 18%; stretches P–O"}, {"frequency_cm-1": 990, "symmetry": "A′", "area_percent_of_strongest": null, "kinetic_energy_and_motion": "O 66%, S 32%; stretches S–O antisymmetrically"}, {"frequency_cm-1": 1021, "symmetry": "A′", "area_percent_of_strongest": null, "kinetic_energy_and_motion": "O 83%, P 16%; stretches P–O"}, {"frequency_cm-1": 1023, "symmetry": "A″", "area_percent_of_strongest": null, "kinetic_energy_and_motion": "O 81%, P 17%; stretches P–O"}, {"frequency_cm-1": 1039, "symmetry": "A′", "area_percent_of_strongest": null, "kinetic_energy_and_motion": "O 81%; stretches S–O"}, {"frequency_cm-1": 1065, "symmetry": "A″", "area_percent_of_strongest": null, "kinetic_energy_and_motion": "O 90%; stretches S–O"}, {"frequency_cm-1": 1115, "symmetry": "A′", "area_percent_of_strongest": null, "kinetic_energy_and_motion": "O 96%; stretches P–O"}, {"frequency_cm-1": 1117, "symmetry": "A″", "area_percent_of_strongest": null, "kinetic_energy_and_motion": "O 86%; stretches P–O"}, {"frequency_cm-1": 1126, "symmetry": "A′", "area_percent_of_strongest": null, "kinetic_energy_and_motion": "O 80%, P 18%; stretches P–O"}, {"frequency_cm-1": 1144, "symmetry": "A″", "area_percent_of_strongest": null, "kinetic_energy_and_motion": "O 84%, P 15%; stretches P–O"}, {"frequency_cm-1": 1148, "symmetry": "A′", "area_percent_of_strongest": null, "kinetic_energy_and_motion": "O 75%, P 16%; stretches P–O"}, {"frequency_cm-1": 1170, "symmetry": "A′", "area_percent_of_strongest": null, "kinetic_energy_and_motion": "O 67%, P 33%; stretches P–O antisymmetrically"}, {"frequency_cm-1": 1174, "symmetry": "A″", "area_percent_of_strongest": null, "kinetic_energy_and_motion": "O 67%, S 26%; stretches S–O antisymmetrically"}, {"frequency_cm-1": 1200, "symmetry": "A″", "area_percent_of_strongest": null, "kinetic_energy_and_motion": "O 65%, P 19%, S 16%; stretches P–O antisymmetrically"}, {"frequency_cm-1": 1204, "symmetry": "A″", "area_percent_of_strongest": null, "kinetic_energy_and_motion": "O 66%, S 19%"}, {"frequency_cm-1": 1220, "symmetry": "A′", "area_percent_of_strongest": null, "kinetic_energy_and_motion": "O 63%, P 29%; stretches P–O antisymmetrically"}, {"frequency_cm-1": 1232, "symmetry": "A″", "area_percent_of_strongest": null, "kinetic_energy_and_motion": "O 61%, P 26%; stretches P–O antisymmetrically"}, {"frequency_cm-1": 1255, "symmetry": "A′", "area_percent_of_strongest": null, "kinetic_energy_and_motion": "O 60%, S 33%; stretches S–O antisymmetrically"}, {"frequency_cm-1": 1272, "symmetry": "A′", "area_percent_of_strongest": null, "kinetic_energy_and_motion": "O 67%, S 19%"}, {"frequency_cm-1": 1350, "symmetry": "A″", "area_percent_of_strongest": null, "kinetic_energy_and_motion": "O 62%, P 22%, S 16%; stretches P–O antisymmetrically"}], "optical_modes_by_where_symmetry_allows_them": {"Raman and infrared": "49A′ + 50A″"}, "mean_electronic_permittivity": 2.89}, "ground_state": {"method": "r²SCAN", "program": "dft", "energy_above_hull_meV_per_atom": 10, "magnetic_order": "none"}, "notes_on_the_results": {"notes": ["By the unsettled areas, the line of largest area above 50 cm⁻¹, at 1272 cm⁻¹ and of symmetry A′, has an efficiency of 43.3 × 10⁻⁹ per cm and steradian, and 12% of the area of all the transverse lines above 50 cm⁻¹. Together, they have 370 × 10⁻⁹ per cm and steradian.", "No strongest line or area counts as a value, since the structure is unstable as calculated.", "In the vibration at 1272 cm⁻¹, with the largest move of an atom taken as 0.1 Å, the first-order changes of length include −0.06 to +0.15 Å for S–O (1.44 to 1.50 Å long, and changing most at 1.44), −0.04 to +0.12 Å for P–O (1.48 to 1.57 Å long, and changing most at 1.48), +0.02 Å for Ta–O (1.89 to 2.10 Å long) and −0.10 to −0.01 Å for Ga–O (1.90 to 2.03 Å long, and changing most at 2.03).", "For the three strongest lines by the unsettled areas, the sites with at least 15% of the kinetic energy are: O4 (29%), O1 (19%) and S (19%) in the A′ line at 1272 cm⁻¹; S (33%), O9 (23%) and O4 (21%) in the A′ line at 1255 cm⁻¹; O10 (28%) and O11 (16%) in the A′ line at 419 cm⁻¹. An element's sites are numbered in the structure's order.", "An imaginary frequency means that in r²SCAN the crystal would distort along that vibration. Moving the atoms along the vibration at 34i cm⁻¹ would lower the space group to P1."]}, "run_times": {"this_property": ["r²SCAN DFPT Γ-point phonons, permittivity and Born charges with their ground state (34 atoms, 24 k-points, further k-points of its own for the field's response): 3.7 min on 16 vCPUs (Intel Xeon).", "r²SCAN DFPT Raman tensors and χ⁽²⁾ with their ground state (34 atoms, 2×2×2 k-mesh, further k-points of its own for the field's response): 5.0 min on 16 vCPUs (Intel Xeon).", "Together these used 2.3 vCPU-hours."]}}